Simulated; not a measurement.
{"formula": "Ca7Pt2Au2", "space_group": "Imm2", "property": "Bader charges", "method": {"name": "r²SCAN, with Bader's analysis of the density", "program": "our DFT code", "known_error": "In our tests on over 100 crystals, our DFT code's and VASP's mean charges of an element differed by 0.01 e in the median, and by about 0.3 e at most, in perchlorates, where our DFT code's match a calculation with all the electrons."}, "notes": ["Sites are numbered by element in the order of the structure's list, and are given only where an element's atoms differ by 0.05 e or more.", "A Bader charge is not an oxidation state: in a salt it's usually smaller, and in an alloy it also counts how the atoms share the space.", "Our own script averages the atoms' charges, and gives any maximum of the density on a bond between two like atoms of a non-metal or metalloid to those atoms.", "Electrons between the atoms, as in an electride, count as an atom's unless the density has a maximum there.", "The values leave out spin–orbit coupling."], "values": {"mean_charges_e": {"Ca": 1.3, "Pt": -2.56, "Au": -1.98}, "charges_of_unlike_sites_e": {"Ca1": 1.3, "Ca2": 1.32, "Ca3": 1.25, "Ca4": 1.32, "Au1": -1.84, "Au2": -2.11}, "mean_basin_volumes_Å3": {"Ca": 16.0, "Pt": 47.3, "Au": 45.8}}, "structure": {"cell": {"a": 4.185, "b": 15.203, "c": 9.377}, "sites": [["Ca", "2a", 0, 0, 0], ["Ca", "4d", 0, 0.1183, 0.4078], ["Ca", "4d", 0, 0.3143, 0.6187], ["Ca", "4d", 0, 0.3599, 0.2415], ["Pt", "4d", 0, 0.2375, 0.9193], ["Au", "2a", 0, 0, 0.6716], ["Au", "2b", 0, 0.5, 0.7353]], "relaxed_in": "r²SCAN", "starting_structure": "a calculated one from the Alexandria database"}, "ground_state": {"method": "r²SCAN", "program": "our DFT code", "energy_above_hull_meV_per_atom": 22, "magnetic_order": "none"}, "run_times": {"this_property": ["Our DFT code, r²SCAN single point with Bader charges (11 atoms, 288 k-points): 54 s on 4 vCPUs (AMD EPYC)."]}}